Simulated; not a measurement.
{"formula": "Y6HfS8", "space_group": "Fm-3m", "property": "orbital make-up of the electronic states", "method": {"name": "r²SCAN, with Löwdin's projections of the states", "program": "our DFT code", "known_error": "In our tests on 61 crystals, our DFT code and VASP agreed within 0.05 eV on a centre and 1 point on a share nine times in ten, but another choice of orbitals often changes a share by 10 to 60% of itself, and typically moves a centre by 0.1 eV, or by 0.3 for an early metal's d and 0.7 for a metal's p."}, "notes": ["Our DFT code projects the states on free atoms' orbitals, made orthogonal by Löwdin's method, and our own script averages over energy, so counts and shares are approximate.", "A shell's centre is the mean energy of the middle 80% of its filled states, over all its element's atoms, and its marks are the means around their 10% and 90% points. Its count includes its share of the bonds, so a formally empty shell has one too.", "Energies are from the Fermi level, and states are counted down to −17 eV. A shell may have gaps between its marks, so its centre is a mean and needn't be a level. Weight in a distant band can pull a mark far out, and the centre too.", "Densities of states are of both spins, and are converged to about 5%, except beside narrow peaks and in dips. Those at the Fermi level are averaged over about 0.1 eV, so beside a steep edge they take in its tail.", "The rest of the states lies in shells that aren't named, such as most elements' outer s, or in no orbital, as between the atoms. Most metals' empty p shells aren't projected on, so their neighbours' counts and shares take in part of that weight.", "The d shell of Y is wide enough to take in part of the neighbours' states, so its weight in the filled states and at the Fermi level can be too high.", "These states are calculated without spin–orbit coupling, which would split Hf 5d."], "structure": {"cell": {"a": 10.953}, "sites": [["Y", "24d", 0, 0.25, 0.25], ["Hf", "4a", 0, 0, 0], ["S", "8c", 0.25, 0.25, 0.25], ["S", "24e", 0.2416, 0, 0]], "relaxed_in": "r²SCAN", "starting_structure": "a calculated one from the Alexandria database"}, "values": {"filled_shells": {"Y 4d": {"electrons_per_atom": 2.1, "centre_eV": null, "lower_mark_eV": null, "upper_mark_eV": -0.4}, "Hf 5d": {"electrons_per_atom": 2.9, "centre_eV": null, "lower_mark_eV": null, "upper_mark_eV": -0.2}, "S 3p": {"electrons_per_atom": 4.6, "centre_eV": -5.3, "lower_mark_eV": -6.5, "upper_mark_eV": -4.1}}, "states_at_the_fermi_level_per_eV_per_atom": 0.43, "mean_states_per_eV_per_atom_in_ranges_from_the_fermi_level": {"−1.5 to 0 eV": 0.25, "−0.3 to 0 eV": 0.36, "0 to 0.3 eV": 0.49, "0 to 1.5 eV": 0.51}, "shares_at_the_fermi_level_percent": {"Y 4d": 57, "Hf 5d": 25, "S 3p": 10, "the rest": 8}, "states_at_the_fermi_level_per_eV_per_atom_of_its_element": {"Y 4d": 0.61, "Hf 5d": 1.63, "S 3p": 0.08}}, "ground_state": {"method": "r²SCAN", "program": "our DFT code", "energy_above_hull_meV_per_atom": 50, "magnetic_order": "none"}, "notes_on_the_results": {"notes": ["Part of Y 4d lies far down, among the s bands, which pull its lower mark down to −12.2 eV, and can pull its centre too, which comes out at −4.55 eV, so neither is given as a value.", "Part of Hf 5d lies far down, among the s bands, which pull its lower mark down to −10.9 eV, and can pull its centre too, which comes out at −4.03 eV, so neither is given as a value.", "Within 1.5 eV of the Fermi level the density of states, per eV and atom and averaged over about 0.1 eV, is highest (0.60) at +1.20 eV. Within 1.5 eV of the Fermi level it is lowest (0.12) at the lower end of that range."]}, "run_times": {"this_property": ["Our DFT code, r²SCAN single point with density of states (15 atoms, 6×6×6 k-mesh, 11×11×11 k-mesh for the density of states): 16 s on 16 vCPUs (AMD EPYC)."]}}